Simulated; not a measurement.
{"series": "N in place of the Si on the dangling bonds in a stack of SiO₂ on strained Si₀.₅Ge₀.₅(001)", "what_changes": "the site", "about": "These values are gathered from the members' own records, and the series may have further members that aren't given here. A pair of members is compared in the methods that have both. The methods disagree on it if two put it in opposite orders, each by more than any stated margin, and it's otherwise too close to tell if one is within that margin. Signs are counted likewise. A percentage is null where the mean size is within the margin. Agreement between methods doesn't show that they're right.", "quantities": [{"quantity": "the energy that passivation takes up, in eV, with atoms exchanged with their elements and the Fermi level at mid-gap in Si₀.₅Ge₀.₅", "methods_and_checks": ["Plane-wave PAW DFT, with waves that fade out about a cutoff of 510 eV and end at 561, the one k-point (¼, ¼, ¼) and 0.01 eV of Gaussian smearing. The meta-GGA r²SCAN and the screened hybrid HSE06 each relaxed all the atoms, at a fixed lattice. The learned potential PET-MAD proposed the forms. Each defect is in its lowest held charge, and a group such as OH is whole unless a note says otherwise. A layer's band edges are calculated apart, in the same functional on a k-mesh, and lined up by the potential at its inner atoms. They are the bulk material's, and lack a thin layer's confinement, though a monolayer's are those of the lone sheet. A crystal's have r²SCAN's shift from spin–orbit coupling, which nothing else has, and a glass's lie in the tails of its bands. Against 10 measured activation energies of H₂'s reaction with dangling bonds and of the H's loss, with zero-point terms, HSE06 was 0.35 eV off on average (16% of their size). That missed our marks, but beat predicting no change between like cases. The others' mean misses were: HISS 0.36 eV (17%), r²SCAN 0.39 eV (18%). At the Si and Ge of a channel, its barriers counted from H₂ in the gas were on average 0.33 eV too low (21%), and its energies to free an H atom 0.48 eV too high (18%). Some of the measured barriers count from H₂ dissolved in the oxide, which could move that first error by 0.1 eV (6%) either way. Those are all in Si, SiGe, SiC or SiO₂, and no other material's, passivant's or step's energy was checked. r²SCAN's anharmonic X–H stretches were on average 2.6% from 12 measured ones, some of them on free surfaces. That failed our check, as it did no better between like cases than predicting no change. Against 10 measured levels of dangling bonds at Si and SiC under SiO₂, HSE06 was 0.58 eV off on average (28% of the gap). That failed our check, as it did no better between like cases than predicting no change. On Si its +1/0 levels were on average 0.31 eV too low (28%), and its 0/−1 levels 0.13 eV too high (12%). On SiC those of a C adatom over a second-layer C, which may not be the measured centre, were 2.01 eV too high (62%). Against 46 measured levels of main-group defects in bulk crystals, placed in the middle of such stacks' channels, HSE06 gave a value for 43, and was 0.13 eV off on average (7% of the gap). That missed our marks, but beat predicting no change between like cases. Against 24 measured levels of transition metals placed likewise, HSE06 was 0.18 eV off on average (13% of the gap). That passed our check. Against 9 measured levels in insulators, which are less surely assigned, HSE06 gave a value for 7, and was 0.54 eV off on average (8% of the insulator's calculated gap), mostly too low. That missed our marks, but beat predicting no change between like cases. Against 36 measured valence offsets at insulators, HSE06 was 0.73 eV off on average (36% of their size), mostly too low. That missed our marks, but beat predicting no change between like cases. HSE06's isotropic hyperfine couplings were a median of 22% from 9 measured ones. That missed our marks, but beat predicting no change between like cases. For SiO₂ on strained Si₀.₅Ge₀.₅(001), the HSE06 barrier for electrons from Si₀.₅Ge₀.₅ into amorphous SiO₂, as a mean over its interfaces, is 0.70 eV (23%) under one laboratory's measurement. On SiO₂ on strained Si₀.₅Ge₀.₅(001): The disorder of so small a cell leaves a built-in field of about 0.5 V/nm in the film, in HSE06, which shifts its levels with depth."], "members": [{"member": "a dangling bond on Si, backed by two Si and one Ge (a centre of the Pb family), at H106, 0.9 Å into the Si₀.₅Ge₀.₅ from interface 1, strained Si₀.₅Ge₀.₅(001) under SiO₂", "note": "At mid-gap HSE06 has the charge −1 when bare, and 0 with the passivant.", "HSE06": -1.54, "HISS": -1.55, "r²SCAN": -1.57}, {"member": "a dangling bond on Si, backed by two Si and one Ge, at H110, 0.8 Å into the Si₀.₅Ge₀.₅ from interface 2, strained Si₀.₅Ge₀.₅(001) under SiO₂", "note": "With the passivant: In HSE06's charge −1 the unpaired carrier is diffuse, with 60% of its spin near the defect and at most 14% on any atom, and the level 0/−1 lies near or past a band edge. So that may be a shallow state which this small cell confines, and whose depth it can't give.", "HSE06": -0.14, "HISS": 0.07, "r²SCAN": -0.26}], "agreement": {"margin": 0.05, "all methods": {"on_each_member's_sign": {"agree": 1, "disagree": 1}, "on_each_pair's_order": {"agree": 1, "disagree": 0}}, "HISS against HSE06": {"on_each_member's_sign": {"agree": 1, "disagree": 1}, "on_each_pair's_order": {"agree": 1, "disagree": 0}, "mean_difference": 0.1, "mean_absolute_difference_as_percent_of_the_mean_size": 13.1, "mean_absolute_difference_in_changes_between_members_as_percent_of_their_mean_size": 15.7}, "r²SCAN against HSE06": {"on_each_member's_sign": {"agree": 2, "disagree": 0}, "on_each_pair's_order": {"agree": 1, "disagree": 0}, "mean_difference": -0.075, "mean_absolute_difference_as_percent_of_the_mean_size": 8.9, "mean_absolute_difference_in_changes_between_members_as_percent_of_their_mean_size": 6.4}}}, {"quantity": "the level 0/−1 with the passivant, in eV over the valence edge of Si₀.₅Ge₀.₅", "methods_and_checks": ["Plane-wave PAW DFT, with waves that fade out about a cutoff of 510 eV and end at 561, the one k-point (¼, ¼, ¼) and 0.01 eV of Gaussian smearing. The meta-GGA r²SCAN and the screened hybrid HSE06 each relaxed all the atoms, at a fixed lattice. The learned potential PET-MAD proposed the forms. Each defect is in its lowest held charge, and a group such as OH is whole unless a note says otherwise. A layer's band edges are calculated apart, in the same functional on a k-mesh, and lined up by the potential at its inner atoms. They are the bulk material's, and lack a thin layer's confinement, though a monolayer's are those of the lone sheet. A crystal's have r²SCAN's shift from spin–orbit coupling, which nothing else has, and a glass's lie in the tails of its bands. Against 10 measured activation energies of H₂'s reaction with dangling bonds and of the H's loss, with zero-point terms, HSE06 was 0.35 eV off on average (16% of their size). That missed our marks, but beat predicting no change between like cases. The others' mean misses were: HISS 0.36 eV (17%), r²SCAN 0.39 eV (18%). At the Si and Ge of a channel, its barriers counted from H₂ in the gas were on average 0.33 eV too low (21%), and its energies to free an H atom 0.48 eV too high (18%). Some of the measured barriers count from H₂ dissolved in the oxide, which could move that first error by 0.1 eV (6%) either way. Those are all in Si, SiGe, SiC or SiO₂, and no other material's, passivant's or step's energy was checked. r²SCAN's anharmonic X–H stretches were on average 2.6% from 12 measured ones, some of them on free surfaces. That failed our check, as it did no better between like cases than predicting no change. Against 10 measured levels of dangling bonds at Si and SiC under SiO₂, HSE06 was 0.58 eV off on average (28% of the gap). That failed our check, as it did no better between like cases than predicting no change. On Si its +1/0 levels were on average 0.31 eV too low (28%), and its 0/−1 levels 0.13 eV too high (12%). On SiC those of a C adatom over a second-layer C, which may not be the measured centre, were 2.01 eV too high (62%). Against 46 measured levels of main-group defects in bulk crystals, placed in the middle of such stacks' channels, HSE06 gave a value for 43, and was 0.13 eV off on average (7% of the gap). That missed our marks, but beat predicting no change between like cases. Against 24 measured levels of transition metals placed likewise, HSE06 was 0.18 eV off on average (13% of the gap). That passed our check. Against 9 measured levels in insulators, which are less surely assigned, HSE06 gave a value for 7, and was 0.54 eV off on average (8% of the insulator's calculated gap), mostly too low. That missed our marks, but beat predicting no change between like cases. Against 36 measured valence offsets at insulators, HSE06 was 0.73 eV off on average (36% of their size), mostly too low. That missed our marks, but beat predicting no change between like cases. HSE06's isotropic hyperfine couplings were a median of 22% from 9 measured ones. That missed our marks, but beat predicting no change between like cases. For SiO₂ on strained Si₀.₅Ge₀.₅(001), the HSE06 barrier for electrons from Si₀.₅Ge₀.₅ into amorphous SiO₂, as a mean over its interfaces, is 0.70 eV (23%) under one laboratory's measurement. On SiO₂ on strained Si₀.₅Ge₀.₅(001): The disorder of so small a cell leaves a built-in field of about 0.5 V/nm in the film, in HSE06, which shifts its levels with depth."], "members": [{"member": "a dangling bond on Si, backed by two Si and one Ge (a centre of the Pb family), at H106, 0.9 Å into the Si₀.₅Ge₀.₅ from interface 1, strained Si₀.₅Ge₀.₅(001) under SiO₂", "note": "In HSE06 these two charges are never the lowest together.", "HSE06": 1.36, "HISS": 1.59, "TASK": 1.09, "r²SCAN": 1.02}, {"member": "a dangling bond on Si, backed by two Si and one Ge, at H110, 0.8 Å into the Si₀.₅Ge₀.₅ from interface 2, strained Si₀.₅Ge₀.₅(001) under SiO₂", "note": "With the passivant: In HSE06's charge −1 the unpaired carrier is diffuse, with 60% of its spin near the defect and at most 14% on any atom, and the level 0/−1 lies near or past a band edge. So that may be a shallow state which this small cell confines, and whose depth it can't give.", "HSE06": 0.87, "HISS": 1.2, "TASK": 0.82, "r²SCAN": 0.57}], "agreement": {"margin": 0.05, "HISS against HSE06": {"on_each_member's_sign": {"agree": 2, "disagree": 0}, "on_each_pair's_order": {"agree": 1, "disagree": 0}, "mean_difference": 0.28, "mean_absolute_difference_as_percent_of_the_mean_size": 25.1, "mean_absolute_difference_in_changes_between_members_as_percent_of_their_mean_size": 20.4}, "TASK against HSE06": {"on_each_member's_sign": {"agree": 2, "disagree": 0}, "on_each_pair's_order": {"agree": 1, "disagree": 0}, "mean_difference": -0.16, "mean_absolute_difference_as_percent_of_the_mean_size": 14.3, "mean_absolute_difference_in_changes_between_members_as_percent_of_their_mean_size": 44.9}, "r²SCAN against HSE06": {"on_each_member's_sign": {"agree": 2, "disagree": 0}, "on_each_pair's_order": {"agree": 1, "disagree": 0}, "mean_difference": -0.32, "mean_absolute_difference_as_percent_of_the_mean_size": 28.7, "mean_absolute_difference_in_changes_between_members_as_percent_of_their_mean_size": 8.2}}}, {"quantity": "the level −1/−2 with the passivant, in eV over the valence edge of Si₀.₅Ge₀.₅", "methods_and_checks": ["Plane-wave PAW DFT, with waves that fade out about a cutoff of 510 eV and end at 561, the one k-point (¼, ¼, ¼) and 0.01 eV of Gaussian smearing. The meta-GGA r²SCAN and the screened hybrid HSE06 each relaxed all the atoms, at a fixed lattice. The learned potential PET-MAD proposed the forms. Each defect is in its lowest held charge, and a group such as OH is whole unless a note says otherwise. A layer's band edges are calculated apart, in the same functional on a k-mesh, and lined up by the potential at its inner atoms. They are the bulk material's, and lack a thin layer's confinement, though a monolayer's are those of the lone sheet. A crystal's have r²SCAN's shift from spin–orbit coupling, which nothing else has, and a glass's lie in the tails of its bands. Against 10 measured activation energies of H₂'s reaction with dangling bonds and of the H's loss, with zero-point terms, HSE06 was 0.35 eV off on average (16% of their size). That missed our marks, but beat predicting no change between like cases. The others' mean misses were: HISS 0.36 eV (17%), r²SCAN 0.39 eV (18%). At the Si and Ge of a channel, its barriers counted from H₂ in the gas were on average 0.33 eV too low (21%), and its energies to free an H atom 0.48 eV too high (18%). Some of the measured barriers count from H₂ dissolved in the oxide, which could move that first error by 0.1 eV (6%) either way. Those are all in Si, SiGe, SiC or SiO₂, and no other material's, passivant's or step's energy was checked. r²SCAN's anharmonic X–H stretches were on average 2.6% from 12 measured ones, some of them on free surfaces. That failed our check, as it did no better between like cases than predicting no change. Against 10 measured levels of dangling bonds at Si and SiC under SiO₂, HSE06 was 0.58 eV off on average (28% of the gap). That failed our check, as it did no better between like cases than predicting no change. On Si its +1/0 levels were on average 0.31 eV too low (28%), and its 0/−1 levels 0.13 eV too high (12%). On SiC those of a C adatom over a second-layer C, which may not be the measured centre, were 2.01 eV too high (62%). Against 46 measured levels of main-group defects in bulk crystals, placed in the middle of such stacks' channels, HSE06 gave a value for 43, and was 0.13 eV off on average (7% of the gap). That missed our marks, but beat predicting no change between like cases. Against 24 measured levels of transition metals placed likewise, HSE06 was 0.18 eV off on average (13% of the gap). That passed our check. Against 9 measured levels in insulators, which are less surely assigned, HSE06 gave a value for 7, and was 0.54 eV off on average (8% of the insulator's calculated gap), mostly too low. That missed our marks, but beat predicting no change between like cases. Against 36 measured valence offsets at insulators, HSE06 was 0.73 eV off on average (36% of their size), mostly too low. That missed our marks, but beat predicting no change between like cases. HSE06's isotropic hyperfine couplings were a median of 22% from 9 measured ones. That missed our marks, but beat predicting no change between like cases. For SiO₂ on strained Si₀.₅Ge₀.₅(001), the HSE06 barrier for electrons from Si₀.₅Ge₀.₅ into amorphous SiO₂, as a mean over its interfaces, is 0.70 eV (23%) under one laboratory's measurement. On SiO₂ on strained Si₀.₅Ge₀.₅(001): The disorder of so small a cell leaves a built-in field of about 0.5 V/nm in the film, in HSE06, which shifts its levels with depth."], "members": [{"member": "a dangling bond on Si, backed by two Si and one Ge (a centre of the Pb family), at H106, 0.9 Å into the Si₀.₅Ge₀.₅ from interface 1, strained Si₀.₅Ge₀.₅(001) under SiO₂", "note": "In HSE06 these two charges are never the lowest together.", "HSE06": 1.1, "HISS": 1.35, "TASK": 0.91}, {"member": "a dangling bond on Si, backed by two Si and one Ge, at H110, 0.8 Å into the Si₀.₅Ge₀.₅ from interface 2, strained Si₀.₅Ge₀.₅(001) under SiO₂", "note": "With the passivant: In HSE06's charge −1 the unpaired carrier is diffuse, with 60% of its spin near the defect and at most 14% on any atom, and the level 0/−1 lies near or past a band edge. So that may be a shallow state which this small cell confines, and whose depth it can't give.", "HSE06": 0.98, "HISS": 1.15, "TASK": 0.67, "r²SCAN": 0.67}]}]}